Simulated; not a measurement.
{"formula": "Ba3Sn8Bi", "space_group": "P3m1", "property": "orbital make-up of the electronic states", "method": {"name": "r²SCAN, with Löwdin's projections of the states", "program": "our DFT code", "known_error": "In our tests on 61 crystals, our DFT code and VASP agreed within 0.05 eV on a centre and 1 point on a share nine times in ten, but another choice of orbitals often changes a share by 10 to 60% of itself, and typically moves a centre by 0.1 eV, or by 0.3 for an early metal's d and 0.7 for a metal's p."}, "notes": ["Our DFT code projects the states on free atoms' orbitals, made orthogonal by Löwdin's method, and our own script averages over energy, so counts and shares are approximate.", "A shell's centre is the mean energy of the middle 80% of its filled states, over all its element's atoms, and its marks are the means around their 10% and 90% points. Its count includes its share of the bonds, so a formally empty shell has one too.", "Energies are from the Fermi level, and states are counted down to −17 eV. A shell may have gaps between its marks, so its centre is a mean and needn't be a level. Weight in a distant band can pull a mark far out, and the centre too.", "Densities of states are of both spins, and are converged to about 5%, except beside narrow peaks and in dips. Those at the Fermi level are averaged over about 0.1 eV, so beside a steep edge they take in its tail.", "The rest of the states lies in shells that aren't named, such as most elements' outer s, or in no orbital, as between the atoms. Most metals' empty p shells aren't projected on, so their neighbours' counts and shares take in part of that weight.", "The empty d shell of Ba is projected on for the shares, and not for the counts.", "The d shell of Ba is wide enough to take in part of the neighbours' states, so its weight at the Fermi level can be too high.", "These states are calculated without spin–orbit coupling, which would split Ba 5p, Bi 6p and Sn 5p.", "The remaining notes are on the crystal's structure and ground state.", "r²SCAN puts grey tin, the reference for Sn, about 0.1 eV per atom too far below white tin, the metal (against the real difference in Mehl et al., arXiv:2010.07168). So a metal's formation energy can be about 0.1 eV too high for each Sn atom, as our fit to measured intermetallics also finds, with a wide scatter. That changes its energy above the hull only where elemental Sn is a competing phase."], "structure": {"cell": {"a": 6.517, "c": 10.728}, "sites": [["Ba", "1a", 0, 0, 0], ["Ba", "1a", 0, 0, 0.3752], ["Ba", "1b", "1/3", "2/3", 0.5274], ["Sn", "1c", "2/3", "1/3", 0.4634], ["Sn", "1c", "2/3", "1/3", 0.8958], ["Sn", "3d", 0.4929, 0.5071, 0.2059], ["Sn", "3d", 0.8468, 0.1532, 0.6874], ["Bi", "1b", "1/3", "2/3", 0.9648]], "relaxed_in": "r²SCAN", "starting_structure": "a calculated one from the Alexandria database"}, "values": {"filled_shells": {"Ba 5p": {"electrons_per_atom": 6.0, "centre_eV": -14.41, "lower_mark_eV": -14.6, "upper_mark_eV": -14.2}, "Sn 5s": {"electrons_per_atom": 1.6, "centre_eV": -7.0, "lower_mark_eV": -9.7, "upper_mark_eV": -2.6}, "Sn 5p": {"electrons_per_atom": 2.8, "centre_eV": -2.83, "lower_mark_eV": null, "upper_mark_eV": -0.8}, "Bi 6s": {"electrons_per_atom": 1.9, "centre_eV": -10.83, "lower_mark_eV": -11.6, "upper_mark_eV": -6.6}, "Bi 6p": {"electrons_per_atom": 3.4, "centre_eV": -2.26, "lower_mark_eV": -5.8, "upper_mark_eV": -0.6}}, "states_at_the_fermi_level_per_eV_per_atom": 0.7, "mean_states_per_eV_per_atom_in_ranges_from_the_fermi_level": {"−1.5 to 0 eV": 0.46, "−0.3 to 0 eV": 0.36, "0 to 0.3 eV": 0.63, "0 to 1.5 eV": 0.6}, "shares_at_the_fermi_level_percent": {"Sn 5p": 47, "Ba 5d": 22, "Bi 6p": 13, "Sn 5s": 12, "the rest": 5}, "states_at_the_fermi_level_per_eV_per_atom_of_its_element": {"Ba 5d": 0.61, "Sn 5s": 0.13, "Sn 5p": 0.49, "Bi 6s": 0.019, "Bi 6p": 1.12}}, "ground_state": {"method": "r²SCAN", "program": "our DFT code", "energy_above_hull_meV_per_atom": 141, "magnetic_order": "none"}, "notes_on_the_results": {"notes": ["Part of Sn 5p lies far down, among the s bands, which pull its lower mark down to −7.9 eV, so that isn't given as a value.", "Within 1.5 eV of the Fermi level the density of states, per eV and atom and averaged over about 0.1 eV, is highest (0.95) at the upper end of that range. Within 1.5 eV of the Fermi level it is lowest (0.20) at −0.25 eV."]}, "run_times": {"this_property": ["Our DFT code, r²SCAN single point with density of states, 2 runs (12 atoms, 196 k-points, 864-point k-mesh for the density of states): 49 s to 1.7 min each on 16 vCPUs.", "Of these, the runs added for the analysis of the shells (methods run: r²SCAN) used 13 vCPU-minutes.", "Of these, the runs added for the analysis of the Fermi level (methods run: r²SCAN) used 28 vCPU-minutes.", "A calculation may also rest on runs that weren't added for it."]}}